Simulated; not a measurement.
{"formula": "LuY3O6", "space_group": "C2", "property": "point defect", "of": {"defect": "Zr on Y's site", "site": ["Y", "4c", 0.2174, 0.5319, 0.4671]}, "method": {"name": "r²SCAN supercell at one k-point, searched from several starting structures in PBEsol, corrected for its size, and set against HSE06's band edges", "program": "VASP 6.6.1, with our DFT code for the band edges and the permittivity, and pydefect 0.10.1 for the correction"}, "notes": ["Where Zr has a partly filled d or f shell, its levels are less sure, since r²SCAN misplaces such a shell.", "Each charge's spin was chosen at a k-point that splits degenerate levels, and in PBEsol unless another came close there, so a higher one may be the true one. Only the nearest neighbours are listed, so longer bonds may be left out. HSE06 often makes so wide a gap too narrow, by a few tenths of an eV or, in the widest, by over 2 eV, so levels may lie further from one edge or both than is given, and one just inside the true gap may be missed. The edges' error also passes into the formation energies of charged states, and of those with a shallow or localised carrier.", "The remaining notes are on the crystal's structure and ground state.", "The gap in r²SCAN is typically 20 to 30% too narrow, by our tests."], "caution": "Some of these results are doubtful; see the notes after them.", "values": {"host_band_gap_eV": 5.59, "stable_charges": null, "transition_levels": [{"charges": "+1/0", "above_valence_band_eV": null, "below_conduction_band_eV": null}, {"charges": "0/-1", "above_valence_band_eV": null, "below_conduction_band_eV": null}], "formation_energy_with_fermi_level_at_valence_band_top_eV": {"+1": -4.22, "0": null, "-1": 6.07}, "formation_energy_with_fermi_level_in_mid_gap_eV": -1.43, "growth_for_these_energies": {"favours_the_defect": "most", "chemical_potentials_from_elements_at_0_K_eV": {"Zr": -0.18, "Y": -1.23}, "in_equilibrium_with": ["solid Y₂O₃ from the Materials Project", "solid ZrO (structure by analogy)", "solid Y₄Zr₃O₁₂ from the Materials Project"]}, "unpaired_electrons": {"+1": 0, "0": 1, "-1": 0}}, "structure": {"cell": {"a": 14.913, "b": 10.548, "c": 10.543, "beta": 134.99}, "sites": [["Lu", "2a", 0, 0, 0], ["Lu", "2a", 0, 0.498, 0], ["Lu", "4c", 0.249, 0.2819, 0.2166], ["Y", "2b", 0, 0.0636, 0.5], ["Y", "2b", 0, 0.5656, 0.5], ["Y", "4c", 0.0009, 0.2808, 0.2478], ["Y", "4c", 0.0005, 0.7827, 0.7504], ["Y", "4c", 0.2174, 0.5319, 0.4671], ["Y", "4c", 0.2187, 0.0319, 0.969], ["Y", "4c", 0.249, 0.7819, 0.2809], ["O", "4c", 0.0959, 0.6501, 0.2038], ["O", "4c", 0.0981, 0.4119, 0.4879], ["O", "4c", 0.0995, 0.1517, 0.995], ["O", "4c", 0.1017, 0.9104, 0.7087], ["O", "4c", 0.128, 0.9249, 0.2778], ["O", "4c", 0.1285, 0.423, 0.9793], ["O", "4c", 0.1301, 0.1409, 0.4787], ["O", "4c", 0.1305, 0.6427, 0.7814], ["O", "4c", 0.1395, 0.8818, 0.0202], ["O", "4c", 0.1409, 0.1842, 0.7626], ["O", "4c", 0.1417, 0.3798, 0.2587], ["O", "4c", 0.1432, 0.6863, 0.5239]], "relaxed_in": "r²SCAN", "starting_structure": "a guess, made by putting other elements into another crystal's structure, and relaxing or resizing it with learned potentials"}, "ground_state": {"method": "r²SCAN", "program": "our DFT code", "energy_above_hull_meV_per_atom": 2, "magnetic_order": "none"}, "notes_on_the_results": {"notes": ["Charges from +1 to −1 were calculated, in a supercell of 80 atoms whose images lie 10.5 Å apart. There, at one mean-value k-point, away from Γ, VASP relaxed 13 defect structures with PBEsol, and then, with r²SCAN, the best at each charge that the defect held. A relaxation stops, often at its first step in the second functional, once it is predicted to gain under 4 meV more in the first or 8 meV in the second, and that gain is counted. One that runs out of steps may have up to 50 meV left. The size correction (after Kumagai and Oba) uses a static permittivity of 12.7 to 12.9 by axis. Of three sites it is on the one that is lowest at a charge of +1, by 0.02 and 0.06 eV in PBEsol. Its other charges were started only there, and on another site its levels may differ. Of the seven sites that Y has, only three were calculated.", "Aligned by the mean electrostatic potential, HSE06's valence-band top lies 0.84 eV below r²SCAN's, and its conduction-band bottom 0.24 eV above r²SCAN's, whose gap is 4.51 eV with the supercell's settings. Unless it is said below, a deep level stays put while those edges move, so its depth changes by that edge's shift.", "The charges' crossing (+1/−1) lies 5.15 eV above the valence-band top.", "At a charge of +1, it has 6 O at 2.10 to 2.20 Å, where Y had 6 O at 2.23 to 2.33 Å. At a charge of −1, it has 5 O at 2.10 to 2.32 Å, where Y had 6 O at 2.23 to 2.33 Å (of which 1 O is now 2.71 Å away), and lies 0.4 Å off the site. At a charge of 0 the defect has the localised electron. 42% of its orbital is on one Zr, with 19% in all on two Y nearby. The Zr's 6 bonds to O, of 2.10 to 2.20 Å, lengthen by between 0.00 and 0.24 Å. The Zr moves 0.20 Å relative to those neighbours.", "These energies put the crystal 2 meV per atom above its competing phases of other formulas, which is within the functional's error, so it is taken as level with them, which narrows the chemical potentials' range or fixes them.", "The following capture's numbers are only for information, and aren't settled, since the energy of one of its two charges isn't. At a charge of 0 the defect can capture a hole from the valence-band top, which frees 4.81 eV. The atoms then move, by 2.7 amu^½ Å in mass-weighted distance, and give 1.33 eV to phonons, so the emission peaks at 3.49 eV. Of that relaxation, 0.34 eV is the correction for the cell's size, mostly for the ions' polarisation beyond it. The motion and its forces are only those within the cell. By the forces that set off that motion, the phonons' mean energy is 51 meV, and so the Huang–Rhys factor is 26. That makes the band 0.61 eV wide at half its height in the cold, and 0.71 eV at 300 K. The two states' parabolas cross 2.3 eV up, which is the classical barrier to capture without light. Any error in HSE06's gap passes into these energies.", "At a charge of 0 the electron is loosely trapped. In our tests such ones came out up to 1.1 eV deeper than in HSE06, so that charge's energy and levels aren't settled.", "These numbers aren't settled, and are only for information. The charges that came out stable are +1, 0 and −1. With the Fermi level at the valence-band top, the formation energy came out at 0.59 eV at a charge of 0. A localised carrier's energy is from an orbital of the distorted cell without it, and moves with its band edge from r²SCAN to HSE06. Counted from the valence-band top, the runs put the level (+1/0) at 4.81 eV and the level (0/−1) at 5.48 eV.", "O₂ is taken as no richer than at 1000 K and 1 bar, and all else is at 0 K. With the Fermi level less than 4.22 eV above the valence-band top its energy is below zero, so it would form until it had pushed the Fermi level back."], "on_the_method": {"known_error": "Twenty donors' levels were 0.15 eV from measured ones on average, but the seven deeper than 0.1 eV were 0.4 off and the worst 1.4; formation energies were 0.5 eV off for Schottky and Frenkel pairs, nearly all in halides, and a like calculation of neutral oxygen vacancies was 0.8 eV off."}}, "run_times": {"this_property": ["Our DFT code, r²SCAN single point (40 atoms, 24 k-points): 16 s on 16 vCPUs (AMD EPYC).", "Our DFT code, HSE06 single point with band energies (40 atoms, 2×2×2 k-mesh, bands at 2 k-points): 5.1 min on 16 vCPUs (AMD EPYC).", "Our DFT code, r²SCAN single point with band energies (40 atoms, 32 k-points, bands at 4 k-points): 25 s on 16 vCPUs (AMD EPYC).", "Our DFT code, r²SCAN DFPT Γ-point phonons, permittivity and Born charges with their ground state (40 atoms, 24 k-points, further k-points of its own for the field's response): 5.0 min on 16 vCPUs (AMD EPYC).", "pydefect, finite-size charge corrections, 20 runs: 2 to 5 s each on 4 vCPUs, summing to 48 s.", "Its runs, timed or not, include those on the perfect crystal, and any on an element, but not those behind its hull of competing phases."]}}